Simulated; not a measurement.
{"material": "amorphous Y₀.₇Ca₀.₃O₁.₃₅ on GaN", "family": "amorphous insulators on GaN and silicon carbide", "design": {"channel": "GaN", "host": "Y", "guest": "Ca", "share": 0.3, "nitrogen": 0}, "what": "one periodic stack of amorphous Y₀.₇Ca₀.₃O₁.₃₅ and GaN(0001), with two interfaces", "formula": "Ca14Ga120Y32H18N120O71", "method": "Quenched from the melt with the learned potential PET-MAD, and partly relaxed in r²SCAN with the channel's inner planes held. The barriers use this stack's line-up, HSE06 edges for the channel, and dielectric-dependent PBE0 edges for the vibrating glass. The channel is two mirrored halves, whose backs are capped with hydrogen and face each other across a gap.", "check_against_measurements": {"summary": "Barriers for holes were compared with 18 photoemission values from three groups, mostly of simple oxides on GaN. A change of insulator within one group's values was 0.63 eV off, against 1.03 eV for predicting no change, but among the metal oxides alone it was hardly better than predicting no change. Barriers for electrons failed the same check (1.6 eV off, no better than no change), and oxynitrides, the interface's own dipole and the other properties are unchecked.", "properties": {"barrier for holes": {"bar": "missed, with an error in a change of 0.63 eV, where 0.5 was allowed and predicting no change gives 1.03", "least_change_taken_as_resolved": "0.65 eV"}}, "failed": {"barrier for electrons": "an error in a change of 1.63 eV, against a bar of 0.50 and 1.60 for predicting no change"}}, "known_limit": "Against 12 measured cases on GaN and SiC, ten of this method's conduction edges were within about 0.8 eV, as often high as low. MgO's was about 3 eV too low, and that of an oxide of Al and Ti 1.5 eV too high. So a change in the barrier for electrons between insulators was no better than predicting none.", "caveats": ["By our own rule, a cell is partly crystallised if its cations' strongest Bragg peak is over half a perfect crystal's. Glassy ones have 0.15 to 0.4 of it, and some lie between.", "The hybrid's gaps of these glasses can miss those of real films by about 2 eV either way. Silica's is 9.9 eV against a measured 8.9 (Afanas'ev and Stesmans, 2000), and MgO's barriers on GaN are 2.3 eV for holes and 0.1 for electrons, against a measured 1.2 and 2.8 (Supardan and colleagues, 2019)."], "quench_ps": 13.8, "partly_crystallised": false, "strongest_bragg_peak_of_the_cations": 0.259, "barriers_ev": {"electrons": 2.102, "holes": 0.28}, "r2scan_gap_at_one_k_point_ev": 1.84, "largest_force_left_ev_angstrom": 0.081, "structure_from_learned_potential": {"lattice_angstrom": [[9.567, 5.524, 0.0], [-9.567, 5.524, 0.0], [0.0, 0.0, 48.509]], "sites_fractional": [["Ga", 0.9996, 0.5, 0.5688], ["Ga", 0.1554, 0.827, 0.5779], ["Ga", 0.0021, 0.0021, 0.5777], ["Ga", 0.1686, 0.3317, 0.5806], ["Ga", 0.3384, 0.6727, 0.5823], ["Ga", 0.3347, 0.1623, 0.5818], ["Ga", 0.498, 0.5001, 0.584], ["Ga", 0.6638, 0.83, 0.5794], ["Ga", 0.5048, 0.9998, 0.5775], ["Ga", 0.6772, 0.3418, 0.5798], ["Ga", 0.8288, 0.6672, 0.5783], ["Ga", 0.8336, 0.1645, 0.5691], ["N", 0.1697, 0.666, 0.565], ["N", 0.3315, 0.9947, 0.5663], ["N", 0.1718, 0.1683, 0.5657], ["N", 0.3322, 0.5022, 0.5676], ["N", 0.501, 0.8327, 0.565], ["N", 0.5027, 0.332, 0.5681], ["N", 0.6608, 0.6628, 0.5656], ["N", 0.8319, 0.9973, 0.5642], ["N", 0.669, 0.1709, 0.5645], ["N", 0.8357, 0.5054, 0.5631], ["N", 0.9951, 0.8329, 0.5642], ["N", 0.002, 0.3327, 0.5643], ["Ga", 0.1711, 0.6699, 0.5242], ["Ga", 0.3329, 0.0004, 0.5256], ["Ga", 0.1685, 0.1671, 0.5255], ["Ga", 0.3347, 0.5013, 0.5268], ["Ga", 0.5001, 0.8324, 0.5252], ["Ga", 0.4992, 0.3337, 0.5268], ["Ga", 0.6645, 0.665, 0.5257], ["Ga", 0.8327, 0.9961, 0.5237], ["Ga", 0.6642, 0.1673, 0.5238], ["Ga", 0.8309, 0.5008, 0.5233], ["Ga", 0.9991, 0.8327, 0.5246], ["Ga", 0.0029, 0.3333, 0.5228], ["N", 0.0, 0.5, 0.5117], ["N", 0.1667, 0.8333, 0.5117], ["N", 0.0, 0.0, 0.5117], ["N", 0.1667, 0.3333, 0.5117], ["N", 0.3333, 0.6667, 0.5117], ["N", 0.3333, 0.1667, 0.5117], ["N", 0.5, 0.5, 0.5117], ["N", 0.6667, 0.8333, 0.5117], ["N", 0.5, 0.0, 0.5117], ["N", 0.6667, 0.3333, 0.5117], ["N", 0.8333, 0.6667, 0.5117], ["N", 0.8333, 0.1667, 0.5117], ["Ga", 0.0, 0.5, 0.4713], ["Ga", 0.1667, 0.8333, 0.4713], ["Ga", 0.0, 0.0, 0.4713], ["Ga", 0.1667, 0.3333, 0.4713], ["Ga", 0.3333, 0.6667, 0.4713], ["Ga", 0.3333, 0.1667, 0.4713], ["Ga", 0.5, 0.5, 0.4713], ["Ga", 0.6667, 0.8333, 0.4713], ["Ga", 0.5, 0.0, 0.4713], ["Ga", 0.6667, 0.3333, 0.4713], ["Ga", 0.8333, 0.6667, 0.4713], ["Ga", 0.8333, 0.1667, 0.4713], ["N", 0.1667, 0.6667, 0.4581], ["N", 0.3333, 1.0, 0.4581], ["N", 0.1667, 0.1667, 0.4581], ["N", 0.3333, 0.5, 0.4581], ["N", 0.5, 0.8333, 0.4581], ["N", 0.5, 0.3333, 0.4581], ["N", 0.6667, 0.6667, 0.4581], ["N", 0.8333, 1.0, 0.4581], ["N", 0.6667, 0.1667, 0.4581], ["N", 0.8333, 0.5, 0.4581], ["N", 0.0, 0.8333, 0.4581], ["N", 1.0, 0.3333, 0.4581], ["Ga", 0.1667, 0.6667, 0.4178], ["Ga", 0.3333, 1.0, 0.4178], ["Ga", 0.1667, 0.1667, 0.4178], ["Ga", 0.3333, 0.5, 0.4178], ["Ga", 0.5, 0.8333, 0.4178], ["Ga", 0.5, 0.3333, 0.4178], ["Ga", 0.6667, 0.6667, 0.4178], ["Ga", 0.8333, 1.0, 0.4178], ["Ga", 0.6667, 0.1667, 0.4178], ["Ga", 0.8333, 0.5, 0.4178], ["Ga", 0.0, 0.8333, 0.4178], ["Ga", 1.0, 0.3333, 0.4178], ["N", 0.0, 0.5, 0.4046], ["N", 0.1667, 0.8333, 0.4046], ["N", 0.0, 0.0, 0.4046], ["N", 0.1667, 0.3333, 0.4046], ["N", 0.3333, 0.6667, 0.4046], ["N", 0.3333, 0.1667, 0.4046], ["N", 0.5, 0.5, 0.4046], ["N", 0.6667, 0.8333, 0.4046], ["N", 0.5, 0.0, 0.4046], ["N", 0.6667, 0.3333, 0.4046], ["N", 0.8333, 0.6667, 0.4046], ["N", 0.8333, 0.1667, 0.4046], ["Ga", 0.0, 0.5, 0.3642], ["Ga", 0.1667, 0.8333, 0.3642], ["Ga", 0.0, 0.0, 0.3642], ["Ga", 0.1667, 0.3333, 0.3642], ["Ga", 0.3333, 0.6667, 0.3642], ["Ga", 0.3333, 0.1667, 0.3642], ["Ga", 0.5, 0.5, 0.3642], ["Ga", 0.6667, 0.8333, 0.3642], ["Ga", 0.5, 0.0, 0.3642], ["Ga", 0.6667, 0.3333, 0.3642], ["Ga", 0.8333, 0.6667, 0.3642], ["Ga", 0.8333, 0.1667, 0.3642], ["N", 0.1667, 0.6667, 0.351], ["N", 0.3333, 1.0, 0.351], ["N", 0.1667, 0.1667, 0.351], ["N", 0.3333, 0.5, 0.351], ["N", 0.5, 0.8333, 0.351], ["N", 0.5, 0.3333, 0.351], ["N", 0.6667, 0.6667, 0.351], ["N", 0.8333, 1.0, 0.351], ["N", 0.6667, 0.1667, 0.351], ["N", 0.8333, 0.5, 0.351], ["N", 0.0, 0.8333, 0.351], ["N", 1.0, 0.3333, 0.351], ["H", 0.3333, 1.0, 0.33], ["H", 0.1667, 0.1667, 0.33], ["H", 0.3333, 0.5, 0.33], ["H", 0.5, 0.8333, 0.33], ["H", 0.6667, 0.6667, 0.33], ["H", 0.6667, 0.1667, 0.33], ["H", 0.8333, 0.5, 0.33], ["H", 0.0, 0.8333, 0.33], ["H", 1.0, 0.3333, 0.33], ["Ga", 0.9958, 0.4924, 0.9997], ["Ga", 0.1602, 0.8211, 0.9991], ["Ga", 0.0166, 0.0052, 0.995], ["Ga", 0.1657, 0.3313, 0.0018], ["Ga", 0.333, 0.6654, 0.0072], ["Ga", 0.3432, 0.1692, 0.9988], ["Ga", 0.5001, 0.5034, 0.0007], ["Ga", 0.6703, 0.834, 0.9976], ["Ga", 0.4961, 0.9954, 0.996], ["Ga", 0.6691, 0.3388, 0.0113], ["Ga", 0.8351, 0.6731, 0.9991], ["Ga", 0.833, 0.1644, 0.998], ["N", 0.1624, 0.6574, 0.0143], ["N", 0.3315, 0.9945, 0.0114], ["N", 0.1761, 0.1686, 0.013], ["N", 0.3333, 0.4995, 0.0148], ["N", 0.5018, 0.8353, 0.0123], ["N", 0.5007, 0.3376, 0.0149], ["N", 0.6673, 0.6688, 0.0132], ["N", 0.8407, 0.0011, 0.0106], ["N", 0.6636, 0.1652, 0.0123], ["N", 0.8371, 0.5068, 0.0144], ["N", 0.0023, 0.8355, 0.0127], ["N", 0.9955, 0.3277, 0.0138], ["Ga", 0.1649, 0.666, 0.0545], ["Ga", 0.333, 0.9991, 0.0523], ["Ga", 0.1669, 0.1652, 0.0529], ["Ga", 0.333, 0.4985, 0.0549], ["Ga", 0.5026, 0.8356, 0.0536], ["Ga", 0.4964, 0.3333, 0.0551], ["Ga", 0.6674, 0.6676, 0.0532], ["Ga", 0.836, 0.0001, 0.0517], ["Ga", 0.6665, 0.1628, 0.0539], ["Ga", 0.8373, 0.5048, 0.0549], ["Ga", 0.0006, 0.8351, 0.0527], ["Ga", 0.999, 0.3322, 0.0535], ["N", 0.0, 0.5, 0.0667], ["N", 0.1667, 0.8333, 0.0667], ["N", 0.0, 0.0, 0.0667], ["N", 0.1667, 0.3333, 0.0667], ["N", 0.3333, 0.6667, 0.0667], ["N", 0.3333, 0.1667, 0.0667], ["N", 0.5, 0.5, 0.0667], ["N", 0.6667, 0.8333, 0.0667], ["N", 0.5, 0.0, 0.0667], ["N", 0.6667, 0.3333, 0.0667], ["N", 0.8333, 0.6667, 0.0667], ["N", 0.8333, 0.1667, 0.0667], ["Ga", 0.0, 0.5, 0.1071], ["Ga", 0.1667, 0.8333, 0.1071], ["Ga", 0.0, 0.0, 0.1071], ["Ga", 0.1667, 0.3333, 0.1071], ["Ga", 0.3333, 0.6667, 0.1071], ["Ga", 0.3333, 0.1667, 0.1071], ["Ga", 0.5, 0.5, 0.1071], ["Ga", 0.6667, 0.8333, 0.1071], ["Ga", 0.5, 0.0, 0.1071], ["Ga", 0.6667, 0.3333, 0.1071], ["Ga", 0.8333, 0.6667, 0.1071], ["Ga", 0.8333, 0.1667, 0.1071], ["N", 0.1667, 0.6667, 0.1203], ["N", 0.3333, 1.0, 0.1203], ["N", 0.1667, 0.1667, 0.1203], ["N", 0.3333, 0.5, 0.1203], ["N", 0.5, 0.8333, 0.1203], ["N", 0.5, 0.3333, 0.1203], ["N", 0.6667, 0.6667, 0.1203], ["N", 0.8333, 1.0, 0.1203], ["N", 0.6667, 0.1667, 0.1203], ["N", 0.8333, 0.5, 0.1203], ["N", 0.0, 0.8333, 0.1203], ["N", 1.0, 0.3333, 0.1203], ["Ga", 0.1667, 0.6667, 0.1606], ["Ga", 0.3333, 1.0, 0.1606], ["Ga", 0.1667, 0.1667, 0.1606], ["Ga", 0.3333, 0.5, 0.1606], ["Ga", 0.5, 0.8333, 0.1606], ["Ga", 0.5, 0.3333, 0.1606], ["Ga", 0.6667, 0.6667, 0.1606], ["Ga", 0.8333, 1.0, 0.1606], ["Ga", 0.6667, 0.1667, 0.1606], ["Ga", 0.8333, 0.5, 0.1606], ["Ga", 0.0, 0.8333, 0.1606], ["Ga", 1.0, 0.3333, 0.1606], ["N", 0.0, 0.5, 0.1738], ["N", 0.1667, 0.8333, 0.1738], ["N", 0.0, 0.0, 0.1738], ["N", 0.1667, 0.3333, 0.1738], ["N", 0.3333, 0.6667, 0.1738], ["N", 0.3333, 0.1667, 0.1738], ["N", 0.5, 0.5, 0.1738], ["N", 0.6667, 0.8333, 0.1738], ["N", 0.5, 0.0, 0.1738], ["N", 0.6667, 0.3333, 0.1738], ["N", 0.8333, 0.6667, 0.1738], ["N", 0.8333, 0.1667, 0.1738], ["Ga", 0.0, 0.5, 0.2142], ["Ga", 0.1667, 0.8333, 0.2142], ["Ga", 0.0, 0.0, 0.2142], ["Ga", 0.1667, 0.3333, 0.2142], ["Ga", 0.3333, 0.6667, 0.2142], ["Ga", 0.3333, 0.1667, 0.2142], ["Ga", 0.5, 0.5, 0.2142], ["Ga", 0.6667, 0.8333, 0.2142], ["Ga", 0.5, 0.0, 0.2142], ["Ga", 0.6667, 0.3333, 0.2142], ["Ga", 0.8333, 0.6667, 0.2142], ["Ga", 0.8333, 0.1667, 0.2142], ["N", 0.1667, 0.6667, 0.2274], ["N", 0.3333, 1.0, 0.2274], ["N", 0.1667, 0.1667, 0.2274], ["N", 0.3333, 0.5, 0.2274], ["N", 0.5, 0.8333, 0.2274], ["N", 0.5, 0.3333, 0.2274], ["N", 0.6667, 0.6667, 0.2274], ["N", 0.8333, 1.0, 0.2274], ["N", 0.6667, 0.1667, 0.2274], ["N", 0.8333, 0.5, 0.2274], ["N", 0.0, 0.8333, 0.2274], ["N", 1.0, 0.3333, 0.2274], ["H", 0.3333, 1.0, 0.2484], ["H", 0.1667, 0.1667, 0.2484], ["H", 0.3333, 0.5, 0.2484], ["H", 0.5, 0.8333, 0.2484], ["H", 0.6667, 0.6667, 0.2484], ["H", 0.6667, 0.1667, 0.2484], ["H", 0.8333, 0.5, 0.2484], ["H", 0.0, 0.8333, 0.2484], ["H", 1.0, 0.3333, 0.2484], ["O", 0.9767, 0.4628, 0.9039], ["O", 0.4798, 0.475, 0.9057], ["O", 0.7167, 0.7846, 0.6783], ["Y", 0.1664, 0.817, 0.8091], ["Ca", 0.4609, 0.167, 0.8202], ["Y", 0.3197, 0.321, 0.9393], ["O", 0.0791, 0.5248, 0.6669], ["O", 0.5247, 0.4913, 0.7237], ["Y", 0.3071, 0.3942, 0.7115], ["O", 0.416, 0.6404, 0.6836], ["O", 0.3164, 0.4713, 0.797], ["O", 0.5454, 0.7555, 0.7653], ["Ca", 0.2401, 0.6837, 0.6967], ["Ca", 0.5771, 0.3364, 0.7445], ["O", 0.1846, 0.0261, 0.7909], ["O", 0.0615, 0.8247, 0.9125], ["O", 0.2701, 0.2183, 0.7382], ["Y", 0.3711, 0.5914, 0.8888], ["Y", 0.8255, 0.2316, 0.8757], ["O", 0.0777, 0.0281, 0.9591], ["O", 0.0575, 0.489, 0.7794], ["Y", 0.65, 0.6313, 0.9357], ["O", 0.1964, 0.3678, 0.911], ["O", 0.257, 0.3149, 0.6711], ["Y", 0.5621, 0.9817, 0.76], ["O", 0.8206, 0.9346, 0.81], ["O", 0.9323, 0.2442, 0.7085], ["Ca", 0.9527, 0.9552, 0.9182], ["Ca", 0.6399, 0.4499, 0.6457], ["Ca", 0.9735, 0.5886, 0.6338], ["O", 0.4835, 0.4913, 0.6212], ["O", 0.9868, 0.0013, 0.6146], ["O", 0.3879, 0.8896, 0.6711], ["Y", 0.968, 0.6253, 0.9357], ["O", 0.717, 0.82, 0.9074], ["O", 0.8048, 0.1672, 0.9601], ["Y", 0.1096, 0.4069, 0.8181], ["Y", 0.3251, 0.9275, 0.6324], ["Ca", 0.2759, 0.4933, 0.6448], ["O", 0.9981, 0.9706, 0.6735], ["O", 0.6426, 0.1797, 0.9085], ["O", 0.4096, 0.1988, 0.9624], ["Y", 0.1705, 0.9276, 0.8752], ["Y", 0.0474, 0.0624, 0.8198], ["Ca", 0.2552, 0.9761, 0.9419], ["O", 0.2294, 0.5251, 0.7335], ["O", 0.0146, 0.7211, 0.8486], ["O", 0.8077, 0.7801, 0.736], ["O", 0.8333, 0.677, 0.9615], ["Y", 0.2828, 0.2687, 0.781], ["O", 0.3135, 0.1216, 0.6197], ["O", 0.1493, 0.7716, 0.9633], ["O", 0.5296, 0.0157, 0.615], ["Y", 0.8362, 0.0258, 0.6958], ["Y", 0.1551, 0.1512, 0.6423], ["O", 0.5076, 0.6873, 0.8556], ["O", 0.6094, 0.368, 0.8506], ["Y", 0.1547, 0.2397, 0.8735], ["O", 0.2266, 0.6648, 0.8224], ["O", 0.9281, 0.6879, 0.7899], ["O", 0.2503, 0.7996, 0.7678], ["O", 0.1251, 0.7934, 0.615], ["Y", 0.5429, 0.3211, 0.8919], ["Y", 0.5369, 0.8118, 0.6525], ["O", 0.6812, 0.2806, 0.6719], ["Y", 0.8844, 0.4102, 0.6911], ["Y", 0.0982, 0.5893, 0.8665], ["Y", 0.01, 0.3295, 0.9354], ["Ca", 0.7226, 0.1808, 0.6347], ["O", 0.7685, 0.1515, 0.7697], ["O", 0.5128, 0.011, 0.9582], ["O", 0.3067, 0.9617, 0.841], ["O", 0.8957, 0.1374, 0.9087], ["Y", 0.8402, 0.8271, 0.6385], ["Y", 0.7726, 0.1022, 0.8137], ["Y", 0.0116, 0.6301, 0.7551], ["O", 0.3472, 0.7081, 0.6197], ["O", 0.5461, 0.0123, 0.8054], ["O", 0.949, 0.4572, 0.9634], ["Ca", 0.2469, 0.9935, 0.744], ["O", 0.9109, 0.409, 0.8411], ["O", 0.7094, 0.027, 0.6642], ["O", 0.9747, 0.2021, 0.8442], ["O", 0.2943, 0.7429, 0.8858], ["O", 0.8524, 0.5959, 0.6714], ["O", 0.21, 0.4595, 0.8599], ["O", 0.6947, 0.6432, 0.8209], ["O", 0.6737, 0.8354, 0.6169], ["Y", 0.5878, 0.7109, 0.718], ["O", 0.3012, 0.1534, 0.9009], ["O", 0.4999, 0.3278, 0.7878], ["O", 0.6962, 0.4462, 0.9266], ["O", 0.2617, 0.2419, 0.8344], ["O", 0.8172, 0.6504, 0.6157], ["Ca", 0.4722, 0.4883, 0.8299], ["O", 0.1658, 0.3414, 0.9649], ["Y", 0.9174, 0.7705, 0.699], ["Y", 0.9629, 0.3031, 0.7525], ["Ca", 0.5598, 0.0713, 0.6946], ["Y", 0.7473, 0.7575, 0.7823], ["O", 0.6597, 0.8273, 0.9603], ["Ca", 0.4441, 0.8564, 0.845], ["Y", 0.3095, 0.6326, 0.7735], ["O", 0.0261, 0.9992, 0.8665], ["O", 0.1345, 0.3104, 0.6172], ["O", 0.4803, 0.0954, 0.7364], ["O", 0.6844, 0.0313, 0.8565], ["O", 0.4798, 0.5004, 0.9637], ["O", 0.6392, 0.9425, 0.7193], ["Ca", 0.7346, 0.8375, 0.8579], ["Y", 0.8207, 0.5484, 0.8278], ["O", 0.0947, 0.7732, 0.7189], ["Y", 0.6764, 0.9835, 0.9301], ["Y", 0.6507, 0.2534, 0.9491], ["O", 0.7507, 0.3716, 0.6145], ["O", 0.856, 0.4388, 0.735], ["O", 0.0494, 0.222, 0.7888]]}, "structure_after_r2scan": {"lattice_angstrom": [[9.567, 5.524, 0.0], [-9.567, 5.524, 0.0], [0.0, 0.0, 48.509]], "sites_fractional": [["Ga", 0.9984, 0.4993, 0.5696], ["Ga", 0.1537, 0.8254, 0.5778], ["Ga", 0.0006, 0.0009, 0.5781], ["Ga", 0.1677, 0.3308, 0.5807], ["Ga", 0.3373, 0.6721, 0.5823], ["Ga", 0.3324, 0.161, 0.5821], ["Ga", 0.4967, 0.4987, 0.584], ["Ga", 0.662, 0.8289, 0.5798], ["Ga", 0.5036, 0.9994, 0.5777], ["Ga", 0.6764, 0.3413, 0.5799], ["Ga", 0.8276, 0.667, 0.5785], ["Ga", 0.8329, 0.1638, 0.5698], ["N", 0.1687, 0.6651, 0.5649], ["N", 0.33, 0.994, 0.5663], ["N", 0.1702, 0.1671, 0.5658], ["N", 0.3313, 0.5015, 0.5675], ["N", 0.5001, 0.8326, 0.5651], ["N", 0.5013, 0.3304, 0.5681], ["N", 0.6597, 0.6625, 0.5656], ["N", 0.8307, 0.9964, 0.5644], ["N", 0.6683, 0.1703, 0.5646], ["N", 0.8349, 0.5053, 0.5632], ["N", 0.994, 0.8325, 0.5642], ["N", 0.0012, 0.3321, 0.5644], ["Ga", 0.1708, 0.6695, 0.5244], ["Ga", 0.3326, 0.0003, 0.5259], ["Ga", 0.1683, 0.167, 0.5258], ["Ga", 0.3345, 0.5012, 0.5269], ["Ga", 0.5, 0.8324, 0.5254], ["Ga", 0.499, 0.3334, 0.527], ["Ga", 0.6643, 0.6651, 0.5259], ["Ga", 0.8326, 0.996, 0.5241], ["Ga", 0.6643, 0.1673, 0.5241], ["Ga", 0.831, 0.5011, 0.5236], ["Ga", 0.9988, 0.8328, 0.5248], ["Ga", 0.0027, 0.3333, 0.5232], ["N", 0.0, 0.5, 0.5117], ["N", 0.1667, 0.8333, 0.5117], ["N", 0.0, 0.0, 0.5117], ["N", 0.1667, 0.3333, 0.5117], ["N", 0.3333, 0.6667, 0.5117], ["N", 0.3333, 0.1667, 0.5117], ["N", 0.5, 0.5, 0.5117], ["N", 0.6667, 0.8333, 0.5117], ["N", 0.5, 0.0, 0.5117], ["N", 0.6667, 0.3333, 0.5117], ["N", 0.8333, 0.6667, 0.5117], ["N", 0.8333, 0.1667, 0.5117], ["Ga", 0.0, 0.5, 0.4713], ["Ga", 0.1667, 0.8333, 0.4713], ["Ga", 0.0, 0.0, 0.4713], ["Ga", 0.1667, 0.3333, 0.4713], ["Ga", 0.3333, 0.6667, 0.4713], ["Ga", 0.3333, 0.1667, 0.4713], ["Ga", 0.5, 0.5, 0.4713], ["Ga", 0.6667, 0.8333, 0.4713], ["Ga", 0.5, 0.0, 0.4713], ["Ga", 0.6667, 0.3333, 0.4713], ["Ga", 0.8333, 0.6667, 0.4713], ["Ga", 0.8333, 0.1667, 0.4713], ["N", 0.1667, 0.6667, 0.4581], ["N", 0.3333, 1.0, 0.4581], ["N", 0.1667, 0.1667, 0.4581], ["N", 0.3333, 0.5, 0.4581], ["N", 0.5, 0.8333, 0.4581], ["N", 0.5, 0.3333, 0.4581], ["N", 0.6667, 0.6667, 0.4581], ["N", 0.8333, 1.0, 0.4581], ["N", 0.6667, 0.1667, 0.4581], ["N", 0.8333, 0.5, 0.4581], ["N", 0.0, 0.8333, 0.4581], ["N", 1.0, 0.3333, 0.4581], ["Ga", 0.1667, 0.6667, 0.4178], ["Ga", 0.3333, 1.0, 0.4178], ["Ga", 0.1667, 0.1667, 0.4178], ["Ga", 0.3333, 0.5, 0.4178], ["Ga", 0.5, 0.8333, 0.4178], ["Ga", 0.5, 0.3333, 0.4178], ["Ga", 0.6667, 0.6667, 0.4178], ["Ga", 0.8333, 1.0, 0.4178], ["Ga", 0.6667, 0.1667, 0.4178], ["Ga", 0.8333, 0.5, 0.4178], ["Ga", 0.0, 0.8333, 0.4178], ["Ga", 1.0, 0.3333, 0.4178], ["N", 0.0, 0.5, 0.4046], ["N", 0.1667, 0.8333, 0.4046], ["N", 0.0, 0.0, 0.4046], ["N", 0.1667, 0.3333, 0.4046], ["N", 0.3333, 0.6667, 0.4046], ["N", 0.3333, 0.1667, 0.4046], ["N", 0.5, 0.5, 0.4046], ["N", 0.6667, 0.8333, 0.4046], ["N", 0.5, 0.0, 0.4046], ["N", 0.6667, 0.3333, 0.4046], ["N", 0.8333, 0.6667, 0.4046], ["N", 0.8333, 0.1667, 0.4046], ["Ga", 0.0, 0.5, 0.3642], ["Ga", 0.1667, 0.8333, 0.3642], ["Ga", 0.0, 0.0, 0.3642], ["Ga", 0.1667, 0.3333, 0.3642], ["Ga", 0.3333, 0.6667, 0.3642], ["Ga", 0.3333, 0.1667, 0.3642], ["Ga", 0.5, 0.5, 0.3642], ["Ga", 0.6667, 0.8333, 0.3642], ["Ga", 0.5, 0.0, 0.3642], ["Ga", 0.6667, 0.3333, 0.3642], ["Ga", 0.8333, 0.6667, 0.3642], ["Ga", 0.8333, 0.1667, 0.3642], ["N", 0.1667, 0.6667, 0.351], ["N", 0.3333, 1.0, 0.351], ["N", 0.1667, 0.1667, 0.351], ["N", 0.3333, 0.5, 0.351], ["N", 0.5, 0.8333, 0.351], ["N", 0.5, 0.3333, 0.351], ["N", 0.6667, 0.6667, 0.351], ["N", 0.8333, 1.0, 0.351], ["N", 0.6667, 0.1667, 0.351], ["N", 0.8333, 0.5, 0.351], ["N", 0.0, 0.8333, 0.351], ["N", 1.0, 0.3333, 0.351], ["H", 0.3333, 1.0, 0.33], ["H", 0.1667, 0.1667, 0.33], ["H", 0.3333, 0.5, 0.33], ["H", 0.5, 0.8333, 0.33], ["H", 0.6667, 0.6667, 0.33], ["H", 0.6667, 0.1667, 0.33], ["H", 0.8333, 0.5, 0.33], ["H", 0.0, 0.8333, 0.33], ["H", 1.0, 0.3333, 0.33], ["Ga", 0.9937, 0.4922, 0.9995], ["Ga", 0.1613, 0.8225, 0.9988], ["Ga", 0.0169, 0.0063, 0.9949], ["Ga", 0.1663, 0.333, 0.0014], ["Ga", 0.3329, 0.6663, 0.0064], ["Ga", 0.3433, 0.1706, 0.9986], ["Ga", 0.5007, 0.5049, 0.0005], ["Ga", 0.6702, 0.8349, 0.9974], ["Ga", 0.4976, 0.9979, 0.9957], ["Ga", 0.6687, 0.3396, 0.0109], ["Ga", 0.8353, 0.6746, 0.9988], ["Ga", 0.8342, 0.1654, 0.9977], ["N", 0.1618, 0.6576, 0.014], ["N", 0.3325, 0.996, 0.0114], ["N", 0.1764, 0.1702, 0.0129], ["N", 0.3339, 0.501, 0.0147], ["N", 0.5017, 0.8363, 0.0121], ["N", 0.5009, 0.3387, 0.0149], ["N", 0.6679, 0.6702, 0.0132], ["N", 0.8408, 0.0018, 0.0106], ["N", 0.6652, 0.1668, 0.0123], ["N", 0.8365, 0.508, 0.0143], ["N", 0.0033, 0.8365, 0.0126], ["N", 0.996, 0.3289, 0.0137], ["Ga", 0.1648, 0.6659, 0.0541], ["Ga", 0.3331, 0.9992, 0.052], ["Ga", 0.167, 0.1656, 0.0527], ["Ga", 0.333, 0.4988, 0.0545], ["Ga", 0.5025, 0.8356, 0.0532], ["Ga", 0.4964, 0.3335, 0.0549], ["Ga", 0.6675, 0.6679, 0.0529], ["Ga", 0.836, 0.0002, 0.0515], ["Ga", 0.6667, 0.163, 0.0537], ["Ga", 0.8372, 0.505, 0.0546], ["Ga", 0.0006, 0.8352, 0.0524], ["Ga", 0.9991, 0.3323, 0.0533], ["N", 0.0, 0.5, 0.0667], ["N", 0.1667, 0.8333, 0.0667], ["N", 0.0, 0.0, 0.0667], ["N", 0.1667, 0.3333, 0.0667], ["N", 0.3333, 0.6667, 0.0667], ["N", 0.3333, 0.1667, 0.0667], ["N", 0.5, 0.5, 0.0667], ["N", 0.6667, 0.8333, 0.0667], ["N", 0.5, 0.0, 0.0667], ["N", 0.6667, 0.3333, 0.0667], ["N", 0.8333, 0.6667, 0.0667], ["N", 0.8333, 0.1667, 0.0667], ["Ga", 0.0, 0.5, 0.1071], ["Ga", 0.1667, 0.8333, 0.1071], ["Ga", 0.0, 0.0, 0.1071], ["Ga", 0.1667, 0.3333, 0.1071], ["Ga", 0.3333, 0.6667, 0.1071], ["Ga", 0.3333, 0.1667, 0.1071], ["Ga", 0.5, 0.5, 0.1071], ["Ga", 0.6667, 0.8333, 0.1071], ["Ga", 0.5, 0.0, 0.1071], ["Ga", 0.6667, 0.3333, 0.1071], ["Ga", 0.8333, 0.6667, 0.1071], ["Ga", 0.8333, 0.1667, 0.1071], ["N", 0.1667, 0.6667, 0.1203], ["N", 0.3333, 1.0, 0.1203], ["N", 0.1667, 0.1667, 0.1203], ["N", 0.3333, 0.5, 0.1203], ["N", 0.5, 0.8333, 0.1203], ["N", 0.5, 0.3333, 0.1203], ["N", 0.6667, 0.6667, 0.1203], ["N", 0.8333, 1.0, 0.1203], ["N", 0.6667, 0.1667, 0.1203], ["N", 0.8333, 0.5, 0.1203], ["N", 0.0, 0.8333, 0.1203], ["N", 1.0, 0.3333, 0.1203], ["Ga", 0.1667, 0.6667, 0.1606], ["Ga", 0.3333, 1.0, 0.1606], ["Ga", 0.1667, 0.1667, 0.1606], ["Ga", 0.3333, 0.5, 0.1606], ["Ga", 0.5, 0.8333, 0.1606], ["Ga", 0.5, 0.3333, 0.1606], ["Ga", 0.6667, 0.6667, 0.1606], ["Ga", 0.8333, 1.0, 0.1606], ["Ga", 0.6667, 0.1667, 0.1606], ["Ga", 0.8333, 0.5, 0.1606], ["Ga", 0.0, 0.8333, 0.1606], ["Ga", 1.0, 0.3333, 0.1606], ["N", 0.0, 0.5, 0.1738], ["N", 0.1667, 0.8333, 0.1738], ["N", 0.0, 0.0, 0.1738], ["N", 0.1667, 0.3333, 0.1738], ["N", 0.3333, 0.6667, 0.1738], ["N", 0.3333, 0.1667, 0.1738], ["N", 0.5, 0.5, 0.1738], ["N", 0.6667, 0.8333, 0.1738], ["N", 0.5, 0.0, 0.1738], ["N", 0.6667, 0.3333, 0.1738], ["N", 0.8333, 0.6667, 0.1738], ["N", 0.8333, 0.1667, 0.1738], ["Ga", 0.0, 0.5, 0.2142], ["Ga", 0.1667, 0.8333, 0.2142], ["Ga", 0.0, 0.0, 0.2142], ["Ga", 0.1667, 0.3333, 0.2142], ["Ga", 0.3333, 0.6667, 0.2142], ["Ga", 0.3333, 0.1667, 0.2142], ["Ga", 0.5, 0.5, 0.2142], ["Ga", 0.6667, 0.8333, 0.2142], ["Ga", 0.5, 0.0, 0.2142], ["Ga", 0.6667, 0.3333, 0.2142], ["Ga", 0.8333, 0.6667, 0.2142], ["Ga", 0.8333, 0.1667, 0.2142], ["N", 0.1667, 0.6667, 0.2274], ["N", 0.3333, 1.0, 0.2274], ["N", 0.1667, 0.1667, 0.2274], ["N", 0.3333, 0.5, 0.2274], ["N", 0.5, 0.8333, 0.2274], ["N", 0.5, 0.3333, 0.2274], ["N", 0.6667, 0.6667, 0.2274], ["N", 0.8333, 1.0, 0.2274], ["N", 0.6667, 0.1667, 0.2274], ["N", 0.8333, 0.5, 0.2274], ["N", 0.0, 0.8333, 0.2274], ["N", 1.0, 0.3333, 0.2274], ["H", 0.3333, 1.0, 0.2484], ["H", 0.1667, 0.1667, 0.2484], ["H", 0.3333, 0.5, 0.2484], ["H", 0.5, 0.8333, 0.2484], ["H", 0.6667, 0.6667, 0.2484], ["H", 0.6667, 0.1667, 0.2484], ["H", 0.8333, 0.5, 0.2484], ["H", 0.0, 0.8333, 0.2484], ["H", 1.0, 0.3333, 0.2484], ["O", 0.9802, 0.4709, 0.905], ["O", 0.4792, 0.4776, 0.9058], ["O", 0.7066, 0.7839, 0.6784], ["Y", 0.1615, 0.8202, 0.8095], ["Ca", 0.4593, 0.1685, 0.8206], ["Y", 0.3217, 0.3242, 0.939], ["O", 0.0732, 0.5242, 0.667], ["O", 0.5155, 0.4937, 0.7234], ["Y", 0.2981, 0.3973, 0.7119], ["O", 0.406, 0.6379, 0.6835], ["O", 0.309, 0.4713, 0.7973], ["O", 0.539, 0.7575, 0.7655], ["Ca", 0.2332, 0.6855, 0.697], ["Ca", 0.547, 0.3281, 0.7442], ["O", 0.175, 0.0261, 0.7909], ["O", 0.063, 0.828, 0.9125], ["O", 0.276, 0.2253, 0.7388], ["Y", 0.3648, 0.5912, 0.8891], ["Y", 0.8207, 0.2323, 0.8749], ["O", 0.078, 0.029, 0.9592], ["O", 0.0508, 0.4903, 0.7799], ["Y", 0.6505, 0.6338, 0.9352], ["O", 0.1968, 0.3697, 0.911], ["O", 0.249, 0.3139, 0.6716], ["Y", 0.5535, 0.9818, 0.7601], ["O", 0.8135, 0.9335, 0.8102], ["O", 0.9244, 0.2421, 0.7088], ["Ca", 0.9533, 0.9563, 0.918], ["Ca", 0.6376, 0.4515, 0.6461], ["Ca", 0.9673, 0.588, 0.6345], ["O", 0.4804, 0.4862, 0.6209], ["O", 0.9826, 0.998, 0.6149], ["O", 0.382, 0.8888, 0.6711], ["Y", 0.9702, 0.6291, 0.9356], ["O", 0.7181, 0.8237, 0.9073], ["O", 0.8094, 0.1671, 0.9598], ["Y", 0.1024, 0.4093, 0.8185], ["Y", 0.3204, 0.9249, 0.6324], ["Ca", 0.2694, 0.4924, 0.6454], ["O", 0.9895, 0.9694, 0.6739], ["O", 0.6466, 0.1841, 0.9085], ["O", 0.4097, 0.2014, 0.9625], ["Y", 0.1726, 0.935, 0.8754], ["Y", 0.0395, 0.0621, 0.8204], ["Ca", 0.2593, 0.9809, 0.9415], ["O", 0.2257, 0.5315, 0.7339], ["O", 0.0129, 0.7262, 0.8482], ["O", 0.7987, 0.7885, 0.7357], ["O", 0.8344, 0.6805, 0.9614], ["Y", 0.2715, 0.2671, 0.782], ["O", 0.3058, 0.1182, 0.6197], ["O", 0.1542, 0.7745, 0.963], ["O", 0.5253, 0.0173, 0.615], ["Y", 0.8265, 0.0229, 0.6969], ["Y", 0.1486, 0.1495, 0.6431], ["O", 0.5004, 0.685, 0.8559], ["O", 0.607, 0.3687, 0.8508], ["Y", 0.1436, 0.2409, 0.8736], ["O", 0.2243, 0.6684, 0.822], ["O", 0.9198, 0.688, 0.7897], ["O", 0.2431, 0.8019, 0.7679], ["O", 0.1216, 0.789, 0.6146], ["Y", 0.5426, 0.3234, 0.8922], ["Y", 0.5324, 0.8115, 0.6533], ["O", 0.6754, 0.2823, 0.672], ["Y", 0.8791, 0.409, 0.6915], ["Y", 0.0937, 0.594, 0.8669], ["Y", 0.0107, 0.3321, 0.9349], ["Ca", 0.7162, 0.1812, 0.6357], ["O", 0.7607, 0.1509, 0.7694], ["O", 0.5175, 0.016, 0.9581], ["O", 0.3043, 0.9648, 0.8409], ["O", 0.8995, 0.1428, 0.9076], ["Y", 0.8338, 0.8254, 0.6393], ["Y", 0.7665, 0.1011, 0.8131], ["Y", 0.009, 0.6329, 0.7555], ["O", 0.3445, 0.7074, 0.6196], ["O", 0.5401, 0.0133, 0.8053], ["O", 0.9375, 0.4531, 0.9636], ["Ca", 0.238, 0.9923, 0.7445], ["O", 0.908, 0.4151, 0.8422], ["O", 0.7035, 0.0273, 0.6645], ["O", 0.9661, 0.2019, 0.844], ["O", 0.2923, 0.7451, 0.8858], ["O", 0.8469, 0.5986, 0.6713], ["O", 0.1989, 0.4612, 0.8607], ["O", 0.689, 0.6443, 0.8211], ["O", 0.668, 0.8332, 0.6171], ["Y", 0.5771, 0.7121, 0.7186], ["O", 0.3037, 0.1541, 0.9017], ["O", 0.4888, 0.3275, 0.7886], ["O", 0.697, 0.4498, 0.9265], ["O", 0.2518, 0.2437, 0.8346], ["O", 0.8135, 0.6512, 0.6157], ["Ca", 0.4666, 0.487, 0.8297], ["O", 0.1678, 0.347, 0.9647], ["Y", 0.9084, 0.7701, 0.6998], ["Y", 0.9549, 0.3053, 0.7529], ["Ca", 0.5518, 0.0718, 0.6949], ["Y", 0.7403, 0.758, 0.7825], ["O", 0.6602, 0.8295, 0.9602], ["Ca", 0.4388, 0.8555, 0.8447], ["Y", 0.3041, 0.6358, 0.7748], ["O", 0.0239, 0.0017, 0.8669], ["O", 0.1318, 0.3092, 0.6172], ["O", 0.47, 0.0927, 0.7364], ["O", 0.6789, 0.0312, 0.8565], ["O", 0.4819, 0.5037, 0.9636], ["O", 0.6256, 0.9409, 0.7189], ["Ca", 0.727, 0.8356, 0.8579], ["Y", 0.8179, 0.5527, 0.828], ["O", 0.0869, 0.7754, 0.7188], ["Y", 0.6789, 0.9863, 0.9297], ["Y", 0.6603, 0.2601, 0.9488], ["O", 0.752, 0.3728, 0.6144], ["O", 0.8592, 0.4431, 0.7346], ["O", 0.0394, 0.2215, 0.7891]]}, "definitions": "The barrier for holes is the channel's valence edge less the insulator's, and that for electrons is the insulator's conduction edge less the channel's. By our own rule, the glass's valence edge passes over one filled level for every 20 anions, which in oxides usually puts it 0.2 to 0.7 eV under the highest, and with nitrogen can put it further. Its conduction edge passes over up to as many empty levels that are spread over fewer than ten atoms.", "run_times": ["r²SCAN and HSE06 on the channel's crystal (4 atoms): 11 s on 16 vCPUs (Intel Xeon).", "melt, quench and vibrations of the glass with PET-MAD, 6 runs (101 atoms): 851 to 2,012 s each on 4 vCPUs (AMD EPYC, Intel Xeon).", "r²SCAN relaxation of the glass in the DFT code, 6 runs (101 atoms): 153 to 250 s each on 16 vCPUs (AMD EPYC, Intel Xeon).", "levels of the glass in the DFT code, once with HSE06 and twice with dielectric-dependent PBE0, 6 runs (101 atoms): 224 to 438 s each on 16 vCPUs (AMD EPYC, Intel Xeon).", "melt and quench of the insulator on the channel with PET-MAD, 10 runs (285 atoms): 1,092 to 7,835 s each on 16 vCPUs (AMD EPYC, Intel Xeon).", "r²SCAN relaxation of the stack in the DFT code, 10 runs (375 atoms): 367 to 908 s each on 16 vCPUs (AMD EPYC, Intel Xeon)."]}